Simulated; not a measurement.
{"material": "amorphous Sn₈₀Al₂₀ oxide", "nominal_atomic_percent": {"Al": 6.9, "O": 65.52, "Sn": 27.59}, "how_its_cells_were_made": "The learned potential PET-MAD-S 1.6 cooled 6 melts of about 100 atoms (starting temperature 3300 to 3600 K) at 73 to 80 K/ps, with its pressure corrected to DFT's, to 45% of their starting temperature, and then to 300 K in a few ps. VASP, in r²SCAN+rVV10 without spin, then relaxed each glass's atoms and volume at 0 K. Springs kept the hot anions from pairing. So fast a quench leaves more disorder than a real glass has, and the composition may really crystallise or unmix.", "cell": "Number 6 of 6. One cell's values scatter about the glass's.", "atoms_in_the_cell": {"Al": 8, "O": 68, "Sn": 28}, "structure": {"method": "A learned potential's quench, last relaxed in r²SCAN+rVV10 by our DFT code.", "cubic_cell_side_angstrom": 10.843, "positions_angstrom": {"Al": [[0.95, 0.7, 5.41], [6.71, 0.8, 3.46], [7.32, 7.23, 8.39], [4.53, 5.01, 10.26], [10.39, 7.7, 6.15], [1.51, 3.59, 4.04], [7.43, 8.98, 5.34], [0.01, 3.89, 6.24]], "O": [[3.38, 6.58, 4.4], [1.28, 6.35, 10.27], [7.66, 5.52, 7.93], [6.47, 5.31, 4.72], [0.6, 0.04, 8.68], [0.81, 7.47, 4.91], [10.13, 3.36, 1.56], [9.05, 0.61, 8.04], [10.18, 8.46, 10.38], [8.91, 3.66, 6.19], [6.74, 10.18, 6.48], [3.24, 3.76, 3.46], [10.02, 6.05, 1.47], [10.07, 8.34, 2.51], [1.04, 9.94, 4.06], [3.24, 0.9, 2.04], [4.47, 10.77, 7.59], [9.06, 0.26, 10.56], [4.66, 2.18, 0.14], [10.12, 5.95, 6.48], [7.24, 7.36, 6.39], [9.25, 8.73, 5.33], [8.86, 2.93, 9.2], [10.66, 0.31, 2.17], [6.07, 8.21, 4.36], [1.76, 4.17, 5.73], [6.35, 1.95, 8.03], [0.27, 2.03, 6.53], [0.61, 2.38, 10.26], [5.69, 2.3, 2.85], [3.04, 0.46, 10.14], [8.88, 6.09, 4.05], [2.22, 3.93, 0.71], [10.65, 8.09, 7.83], [6.2, 10.7, 9.98], [7.15, 1.76, 5.04], [7.48, 2.13, 0.43], [3.54, 4.08, 9.11], [0.37, 4.07, 7.99], [7.94, 8.9, 8.59], [2.31, 7.07, 1.84], [3.96, 6.62, 10.03], [1.49, 9.46, 0.63], [7.41, 7.84, 1.93], [4.56, 5.53, 6.99], [2.47, 2.03, 8.1], [10.6, 3.49, 4.41], [1.96, 10.29, 6.28], [4.34, 9.01, 0.7], [6.15, 4.29, 10.08], [4.54, 4.7, 1.15], [7.72, 6.71, 10.14], [2.77, 8.75, 8.95], [10.05, 0.57, 4.95], [5.6, 7.79, 8.42], [9.92, 5.28, 9.9], [1.21, 5.08, 3.01], [2.06, 6.14, 7.51], [1.9, 1.75, 4.28], [7.71, 10.12, 3.91], [5.06, 0.44, 4.54], [3.94, 8.2, 6.33], [4.29, 2.64, 5.89], [8.37, 1.57, 2.88], [7.46, 4.62, 1.67], [5.96, 10.59, 2.06], [5.18, 6.67, 2.54], [3.44, 9.28, 3.31]], "Sn": [[1.78, 10.41, 2.25], [0.35, 6.1, 8.5], [10.76, 6.58, 3.25], [3.16, 3.85, 7.11], [2.69, 2.49, 10.17], [9.7, 9.95, 3.63], [8.96, 7.6, 0.69], [3.91, 1.91, 3.8], [5.11, 6.7, 5.4], [8.15, 5.49, 5.96], [9.02, 2.27, 4.7], [4.66, 0.2, 0.52], [2.55, 7.92, 0.06], [10.66, 2.02, 8.47], [2.52, 8.61, 4.94], [7.12, 6.08, 2.89], [3.67, 7.13, 8.08], [0.38, 4.63, 0.53], [7.62, 1.33, 9.4], [9.44, 1.61, 1.15], [5.7, 1.2, 6.35], [6.03, 3.3, 1.17], [2.56, 10.7, 8.23], [6.02, 9.7, 8.27], [5.3, 8.71, 2.51], [9.79, 9.76, 8.97], [3.34, 5.57, 2.57], [8.03, 4.69, 9.72]]}}, "density": {"method": "The volume that VASP's r²SCAN+rVV10 gave after the learned potential's quench.", "known_error": "It was 4% from the measured density (root mean square) in 45 oxide glasses and dense films.", "g_per_cm3": 6.03}, "thermal_conductivity": {"method": "Calculated by the harmonic theory of Allen and Feldman, in r²SCAN+rVV10 without spin, by our plane-wave PAW DFT code. That relaxed the cell's atoms again at its volume, to 0.003 eV/Å, and found its force constants by perturbation theory, at 500 eV and Γ. They were interpolated to 4×4×4 wavevectors, with the long-ranged forces of the Born charges. A mode's diffusivity sums its couplings to the others by the heat flux, and we gave that sum's delta function a Gaussian's standard deviation of 1.2 meV, which is four spacings of the lower half of the modes. The modes have Bose–Einstein statistics, and the structure is frozen at every temperature. Anharmonicity, the long free paths of sound waves, any electrons' heat and a film's interfaces are left out.", "known_error": "It usually reads low, and it failed its check on films. For about 55 bulk oxide glasses at room temperature, it gave a median 0.8 of the measured value, and 0.65 to 1.1 for eight in ten. About a quarter of those were measured as diffusivities, which we multiplied by our own heat capacities. For 19 oxide and nitride films the median was 0.8 too, but that range was 0.5 to 1.6, and it predicted the changes between one laboratory's films no better than assuming none. In–Zn and In–Ga–Zn oxides read 0.45 to 0.75, and no oxide of Hf or Zr could be checked. Other temperatures are nearly unchecked, and the cold values can be much lower still, as Si₃N₄'s was at 100 K.", "cautions": ["Some of these results are doubtful; see the notes after them."], "at_300_k_w_per_m_k": 0.836, "along_x_y_and_z_at_300_k_w_per_m_k": [0.852, 0.856, 0.798], "by_temperature_w_per_m_k": {"100 K": 0.425, "150 K": 0.581, "200 K": 0.695, "250 K": 0.777, "300 K": 0.836, "400 K": 0.91, "500 K": 0.951, "600 K": 0.976}, "notes_on_the_results": {"cautions": ["In this cell, some interpolated modes away from Γ are imaginary, and are left out."]}}, "dielectric_response": {"method": "Perturbation theory in r²SCAN+rVV10 by our DFT code, on a shifted 2×2×2 mesh, with the ions' part from the harmonic modes at Γ. One soft mode can dominate that part in a cell.", "known_error": "These weren't themselves checked against measurements. In 356 oxide cells both constants were a median 2% above those of a method in VASP, whose static constant erred by about 25% against measured oxides. That one was 1.6 to 1.8 times too high for five of nine films with much La or Zr, and only 0.4 to 0.6 of the four highest measured constants, those of Nb₂O₅, SrTa₂O₆, LaLuO₃ and a bismuth borate.", "electronic_dielectric_constant": 4.04, "static_dielectric_constant": 19.9, "mean_born_charges_e": {"Al": 2.96, "O": -2.03, "Sn": 4.09}}, "run_times": ["r²SCAN+rVV10 relaxation, perturbation theory with a field and Allen–Feldman sums in our DFT code (104 atoms): 658 s on 16 vCPUs (AMD EPYC)."]}